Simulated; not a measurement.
{"formula": "Sc2IrPt", "space_group": "P4/mmm", "property": "plasma frequency and Fermi velocity", "method": {"name": "r²SCAN", "program": "The DFT code and BoltzTraP2 26.3.1", "known_error": "In our tests on 28 metals, its plasma frequencies missed the measured ones by 13% in the median and were mostly too high, most of all in the magnets Fe and FeSn, at 1.7 and 2.6 times the measured."}, "notes": ["BoltzTraP2 interpolated the bands from 676 irreducible k-points. The sums over the Fermi surface are at 300 K, without spin–orbit coupling. The plasma frequency is Drude's, unscreened. All electrons are taken to have one mean free path λ, which isn't calculated. Correlations that make electrons heavier are left out."], "caution": "The crystal's structure or ground state is in some doubt; see the notes after the results.", "structure": {"cell": {"a": 4.635, "c": 3.192}, "sites": [["Sc", "2e", 0, 0.5, 0.5], ["Ir", "1a", 0, 0, 0], ["Pt", "1c", 0.5, 0.5, 0]], "relaxed_in": "r²SCAN", "starting_structure": "a calculated one from the Alexandria database"}, "values": {"plasma_frequency_eV": 6.49, "rms_fermi_velocity_1e5_m_per_s": 8.15, "resistivity_times_mean_free_path_1e-16_ohm_m2": 9.84, "lowest_plasma_frequency_eV": 5.11, "highest_plasma_frequency_eV": 7.09, "resistivity_times_mean_free_path_along_best_axis_1e-16_ohm_m2": 8.26, "resistivity_times_mean_free_path_along_worst_axis_1e-16_ohm_m2": 16.0}, "ground_state": {"method": "r²SCAN", "program": "dft", "energy_above_hull_meV_per_atom": 25, "magnetic_order": "none"}, "notes_on_the_results": {"notes": ["The plasma frequency is 7.09 eV in the ab plane and 5.11 along c, with a root mean square of 6.49. On their own k-mesh, these sums have 0.42 states per eV and atom at the Fermi level.", "The resistivity times λ is 8.26 × 10⁻¹⁶ Ω m² in the ab plane and 16.0 along c, with a harmonic mean of 9.84.", "The remaining notes are on the crystal's structure and ground state.", "The crystal's relaxation began in space group Cmmm with 4 atoms in the primitive cell, and ended within 0.03 Å of the higher symmetry of space group P4/mmm.", "Another structure of this formula, one from Alexandria in space group P4/mmm too but with its atoms arranged differently, lies 11 meV per atom below the crystal."]}, "run_times": {"this_property": ["r²SCAN single point with band energies, 5 runs (4 atoms, 648 k-points): from 14 s (bands at 110 k-points) to 41 s (bands at 676 k-points) on 4 vCPUs (Intel Xeon), summing to 2.1 min.", "BoltzTraP2, band interpolation and Boltzmann transport, 3 runs (4 atoms, 6 bands): from 13 s (676 irreducible k-points) to 18 s (272 irreducible k-points) on 4 vCPUs (AMD EPYC), summing to 49 s.", "Together these used 12 vCPU-minutes."]}}